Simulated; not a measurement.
{"formula": "BaBi4Cu3O12", "space_group": "Im-3", "property": "relaxed structure and formation energy", "method": {"name": "r²SCAN+U (U = 3 eV on Cu)", "program": "dft", "known_error": "On oxides, oxysalts and halides of mono- and divalent Cu in our tests, each left out of the fit of its elements' energies, it missed measured formation enthalpies by 0.02 eV per atom on average. Its competing phases and elements may have used any of our builds. Put on one zero, their energies agreed within 0.13 meV per atom in nine of ten, but about one magnetic run in fifty ended in another state."}, "notes": ["A learned potential took the relaxation's first steps, and DFT finished it. No distortion of lower symmetry was looked for, except any that an order of spins or orbitals brings, so the crystal may be unstable against one.", "The values with spin–orbit coupling rest on a further run, with no atom moved and the spins started along c. All the others leave it out. In our tests on four compounds of Pb, formation energies lay 0.12 eV per atom below measured enthalpies on average without the coupling, and 0.03 below with it.", "The hull is built from a list of measured and predicted phases of these elements, in the same method. Most of those were relaxed by a learned potential and then loosely by DFT, which in a few left the potential's cell as it was.", "The energies of the metals with a U, and of O₂, F₂ and Cl₂, each have a shift that is fitted to measured formation enthalpies.", "The formation energy is relative to bcc Ba, rhombohedral Bi, Cu's fitted energy and O₂'s fitted energy.", "Our list of phases has no other structure of this formula, so none was compared.", "r²SCAN+U can choose the wrong magnetic order, or give one to a crystal that really has none."], "caution": "Some of these results are doubtful; see the notes after them.", "structure": {"cell": {"a": 8.152}, "sites": [["Ba", "2a", 0, 0, 0], ["Bi", "8c", 0.25, 0.25, 0.25], ["Cu", "6b", 0, 0.5, 0.5], ["O", "24g", 0, 0.1621, 0.32]], "relaxed_in": "r²SCAN+U (U = 3 eV on Cu)", "before_relaxation": {"source": "a calculated one from the Alexandria database", "space_group": "Im-3", "cell": {"a": 8.275}, "sites": [["Ba", "2a", 0, 0, 0], ["Bi", "8c", 0.25, 0.25, 0.25], ["Cu", "6b", 0, 0.5, 0.5], ["O", "24g", 0, 0.1562, 0.326]]}}, "values": {"formation_energy_eV_per_atom": -1.247, "energy_above_hull_meV_per_atom": 68, "band_gap_eV": 0.0, "states_at_fermi_level_per_eV_per_atom": 0.12, "unenhanced_sommerfeld_coefficient_mJ_per_K2_per_mol_of_atoms": 0.27, "density_g_per_cm3": 8.31, "volume_Å3_per_atom": 13.54, "magnetic_order": "antiferromagnetic", "kind_of_order_is_decided_in_this_method": true, "net_moment_μB_per_formula_unit": 0.0, "formation_energy_with_spin_orbit_eV_per_atom": -1.15, "band_gap_with_spin_orbit_eV": 0.0, "states_at_fermi_level_with_spin_orbit_per_eV_per_atom": 0.12, "dimensions_of_bonding": 3, "is_polar": false, "nearest_neighbours_Å": {"Cu–O": 1.97, "Bi–O": 2.23, "Ba–O": 2.92}, "neighbours": {"Ba": "12 O at 2.92 Å [BaO₁₂ icosahedron]", "Bi": "6 O at 2.23 Å [BiO₆ octahedron]", "Cu": "4 O at 1.97 Å [CuO₄ square, angles 84 to 96°]", "O": "1 Cu at 1.97 Å, 2 Bi at 2.23 Å and 1 Ba at 2.92 Å"}, "shortest_distances_of_other_pairs_Å": {"Ba–Bi": 3.53, "Bi–Cu": 3.53}, "lowest_mixture_of_other_formulas": [{"formula": "BaBi2O6", "space_group": "P-31m", "share_of_atoms": 0.45, "formation_energy_eV_per_atom": -1.596, "structure_is_by_analogy": true}, {"formula": "Bi2CuO4", "space_group": "P4/ncc", "share_of_atoms": 0.35, "formation_energy_eV_per_atom": -1.241, "structure_is_from": "the Materials Project"}, {"formula": "CuO", "space_group": "C2/c", "share_of_atoms": 0.2, "formation_energy_eV_per_atom": -0.813, "structure_is_from": "the Materials Project"}], "energy_above_that_mixture_meV_per_atom": 68}, "notes_on_the_results": {"notes": ["The states at the Fermi level are averaged over about 0.1 eV. Its bands overlap so little that this average may be what gives it most of them, so they and the Sommerfeld coefficient are only rough.", "Through its 12 O, Ba shares faces with 8 Bi, and edges with 6 Cu. Through its 6 O, Bi shares faces with 2 Ba, and corners with 6 Bi (Bi–O–Bi 132°) and 6 Cu. Through its 4 O, Cu shares edges with 2 Ba, and corners with 8 Bi.", "Occupations of the d shells' natural orbitals, out of 1 for each spin, with U = 3 eV on Cu: Cu, majority 1.00, 0.99 × 2, 0.98, 0.97 and minority 1.00, 0.99 × 2, 0.98, 0.41.", "The electrons with a U may settle in several states, and this is the lowest that a search found in this cell.", "It has no gap, as the valence and conduction bands overlap, by at least 0.10 eV.", "With spin–orbit coupling it has no gap, as the valence and conduction bands overlap by at least 0.09 eV. Without it there is none, as they overlap by at least 0.10 eV. The two overlaps come from different k-points, so a change in them needn't all be the coupling's.", "The crystal comes out as a metal with its U, which suits insulators: a U favours moments, and an order of charges or orbitals that would open a gap can be missed."]}, "run_times": {"relaxation_and_ground_state": ["The learned potential PET-MAD, first guess at the structure, which DFT may not use (20 atoms): 12 s on 4 vCPUs (AMD EPYC).", "r²SCAN+U single point, 7 runs: from 9 s (20 atoms, 4×4×4 k-mesh, light settings) to 22 s (20 atoms, 4×4×4 k-mesh, spin-polarised, light settings) on 4 vCPUs (AMD EPYC), summing to 1.8 min.", "r²SCAN+U single point, 5 runs (spin-polarised): from 12 s (40 atoms, 32 k-points, light settings) to 30 s (40 atoms, 6×6×6 k-mesh) on 16 vCPUs, summing to 1.8 min.", "r²SCAN+U search for the lowest filling of the orbitals, 2 runs (spin-polarised, light settings): 7 s (20 atoms, 2×2×2 k-mesh) and 15 s (40 atoms, 4 k-points) on 4 vCPUs (AMD EPYC).", "r²SCAN+U relaxation (20 atoms, 6×6×6 k-mesh, spin-polarised, 6 steps): 25 s on 16 vCPUs (AMD EPYC).", "r²SCAN+U single point with band energies, 4 runs (40 atoms, 6×6×6 k-mesh, spin-polarised): from 43 s (bands at 35 k-points) to 88 s (bands at 27 k-points) on 16 vCPUs, summing to 4.8 min.", "r²SCAN+U single point with density of states (40 atoms, 32 k-points, 256-point k-mesh for the density of states, spin-polarised): 46 s on 16 vCPUs (Intel Xeon).", "r²SCAN+U+SOC single point with density of states (40 atoms, 32 k-points, 256-point k-mesh for the density of states): 17 min on 32 vCPUs (AMD EPYC).", "r²SCAN+U+SOC single point with band energies (40 atoms, 32 k-points, bands at 10 k-points): 1.7 min on 16 vCPUs (AMD EPYC).", "Together these used 12 vCPU-hours."]}}